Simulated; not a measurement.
{"formula": "Nb14RhIr", "space_group": "Cmmm", "property": "Mössbauer parameters", "of": {"nucleus": "193Ir"}, "method": {"name": "r²SCAN", "program": "dft", "known_error": "These runs use's own PAW data, which differ from the ground state's."}, "notes": ["Spin–orbit coupling is left out, which can move the gradients at and beside Ir. In our tests it moved some heavy elements' by next to nothing, and Bi's in Bi₂Se₃ by over half."], "values": {"sites": {"Ir": {"isomer_shift_mm_per_s": 1.66, "quadrupole_splitting_mm_per_s": 3.86, "Vzz_1e21_V_per_m2": 24.6, "asymmetry": 0.32, "Vzz_axis": "along a"}}}, "structure": {"cell": {"a": 6.56, "b": 9.285, "c": 9.146}, "sites": [["Nb", "2a", 0, 0, 0], ["Nb", "2b", 0.5, 0, 0], ["Nb", "4e", 0.25, 0.25, 0], ["Nb", "4f", 0.25, 0.25, 0.5], ["Nb", "8n", 0, 0.2501, 0.2553], ["Nb", "8o", 0.2495, 0, 0.2577], ["Rh", "2c", 0.5, 0, 0.5], ["Ir", "2d", 0, 0, 0.5]], "relaxed_in": "r²SCAN", "starting_structure": "a calculated one from the Alexandria database"}, "ground_state": {"method": "r²SCAN", "program": "dft", "energy_above_hull_meV_per_atom": 28, "magnetic_order": "none"}, "notes_on_the_results": {"notes": ["The parameters are for atoms at rest. Velocities are for the γ ray of 73 keV. The splitting has the sign of eQVzz, for the ground level's tabulated quadrupole moment Q of +751 mb (Stone, IAEA, INDC(NDS)-0833, 2021).", "By Löwdin's projections in the DFT code, Ir's d orbitals hold 7.85 electrons, and dxy + dx²−y² − (dxz + dyz)/2 − dz² is −0.01, with z along the axis of Vzz. These counts move charge from anions to cations, so they compare only between sites with like neighbours, and to about 0.03 electron. A positive imbalance makes Vzz more positive, but uneven p orbitals, which aren't counted, often outweigh it.", "The isomer shift is against Ir metal, from the density at the nucleus by a straight line that is fitted to the measured shifts of 7 sites. So few sites make the known error itself unsure, and five of them are complex ions, which we calculated in salts of our own choice."]}, "run_times": {"this_property": ["r²SCAN single point with electric field gradients (16 atoms, 847 k-points): 4.5 min on 4 vCPUs (Intel Xeon).", "r²SCAN single point with electric field gradients on a coarser k-mesh as a check (16 atoms, 360 k-points): 97 s on 4 vCPUs (Intel Xeon).", "r²SCAN single point (16 atoms, 800 k-points): 77 s on 16 vCPUs (Intel Xeon).", "Together these used 45 vCPU-minutes."]}}